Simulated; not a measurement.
{"formula": "CeGaSe2", "space_group": "P2_1/m", "property": "band gap", "method": {"name": "HSE06, without phonons or spin–orbit coupling", "program": "dft", "known_error": "We have no test on such magnets, and in our tests on 44 magnetic insulators of 3d metals HSE06 missed the measured gap by 0.7 eV on average."}, "notes": ["Whether the gap is direct is judged in the zone of the magnetic cell, which is twice as large as the crystal's primitive cell and folds its bands.", "The remaining notes are on the crystal's structure and ground state.", "r²SCAN leaves the 4f electron of trivalent Ce at the Fermi level, which can make an insulator a metal. A partly filled 4f shell has several states in r²SCAN, and a calculation can end in one that is up to 0.1 eV per atom above the lowest.", "r²SCAN can choose the wrong magnetic order, or give one to a crystal that really has none."], "caution": "The crystal's structure or ground state is in some doubt; see the notes after the results.", "structure": {"cell": {"a": 5.903, "b": 4.287, "c": 8.257, "beta": 110.31}, "sites": [["Ce", "2e", 0.1461, 0.25, 0.2942], ["Ga", "2e", 0.2841, 0.25, 0.8105], ["Se", "2e", 0.7083, 0.25, 0.4237], ["Se", "2e", 0.7294, 0.25, 0.9274]], "relaxed_in": "r²SCAN", "starting_structure": "a calculated one from the Alexandria database"}, "values": {"band_gap_eV": 2.02, "gap_type": "indirect", "least_direct_gap_eV": 2.28}, "ground_state": {"method": "r²SCAN", "program": "dft", "energy_above_hull_meV_per_atom": 63, "band_gap_eV": 0.81, "magnetic_order": "antiferromagnetic", "kind_of_order_is_decided_in_this_method": false}, "notes_on_the_results": {"notes": ["The remaining notes are on the crystal's structure and ground state.", "The magnetic order is undecided, since the states that were compared may fill their orbitals differently.", "In its magnetic order, a distortion shifts atoms by up to 0.02 Å, which is averaged out in the structure that is given."]}, "run_times": {"this_property": ["HSE06 single point with band energies (16 atoms, 24 k-points, bands at 9 k-points, spin-polarised): 1.9 h on 16 vCPUs (Intel Xeon)."]}}